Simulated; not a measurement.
{"series": "the reactions of one O vacancy (at O138, a vacancy of O) in a stack of GeO₂ on Ge(001) (model 2), by the reagent", "what_changes": "the reagent", "about": "These values are gathered from the members' own records, and the series may have further members that aren't given here. A pair of members is compared in the methods that have both. The methods disagree on it if two put it in opposite orders, each by more than any stated margin, and it's otherwise too close to tell if one is within that margin. Signs are counted likewise. A percentage is null where the mean size is within the margin. Agreement between methods doesn't show that they're right.", "quantities": [{"quantity": "the barrier from the start, in eV", "methods_and_checks": [{"for": ["H that leaves"], "about": "Plane-wave PAW DFT, with waves that fade out about a cutoff of 510 eV and end at 561, the one k-point (¼, ¼, ¼) and 0.01 eV of Gaussian smearing. A learned potential proposed each route, and r²SCAN and HSE06 each relaxed its ends and its elastic band, unless a member's note says otherwise. The other hybrids are single points on HSE06's path, and the other functionals on r²SCAN's. Each member has its own lowest route, so the partner atoms can differ, as well as what the series changes. A route has a start and an end. Each is this route's own local minimum, with the reactants or the products side by side, and their lowest form can lie well under it. Against 10 measured activation energies of H₂'s reaction with dangling bonds and of the H's loss, with zero-point terms, HSE06 was 0.35 eV off on average (16% of their size). That missed our marks, but beat predicting no change between like cases. The others' mean misses were: HISS 0.36 eV (17%), r²SCAN 0.39 eV (18%). At the Si and Ge of a channel, its barriers counted from H₂ in the gas were on average 0.33 eV too low (21%), and its energies to free an H atom 0.48 eV too high (18%). Some of the measured barriers count from H₂ dissolved in the oxide, which could move that first error by 0.1 eV (6%) either way. Those are all in Si, SiGe, SiC or SiO₂, and no other material's, passivant's or step's energy was checked."}, {"for": ["H₂", "H₂O"], "about": "Plane-wave PAW DFT, with waves that fade out about a cutoff of 510 eV and end at 561, the one k-point (¼, ¼, ¼) and 0.01 eV of Gaussian smearing. A learned potential proposed each route, and r²SCAN and HSE06 each relaxed its ends and its elastic band, unless a member's note says otherwise. The other hybrids are single points on HSE06's path, and the other functionals on r²SCAN's. Each member has its own lowest route, so the partner atoms can differ, as well as what the series changes. A route has a start and an end. Each is this route's own local minimum, with the reactants or the products side by side, and their lowest form can lie well under it. A site alone was relaxed once from the clean stack's structure, with no search for lower forms. Against 10 measured activation energies of H₂'s reaction with dangling bonds and of the H's loss, with zero-point terms, HSE06 was 0.35 eV off on average (16% of their size). That missed our marks, but beat predicting no change between like cases. The others' mean misses were: HISS 0.36 eV (17%), r²SCAN 0.39 eV (18%). At the Si and Ge of a channel, its barriers counted from H₂ in the gas were on average 0.33 eV too low (21%), and its energies to free an H atom 0.48 eV too high (18%). Some of the measured barriers count from H₂ dissolved in the oxide, which could move that first error by 0.1 eV (6%) either way. Those are all in Si, SiGe, SiC or SiO₂, and no other material's, passivant's or step's energy was checked."}], "members": [{"member": "H that leaves", "note": "The step is Ge–H–Ge → Ge–Ge + H on a nearby anion, in a cell of charge +1. In r²SCAN another route's end, with the products placed otherwise, lies 0.24 eV under this one's, so the barrier from there is that much higher.", "HSE06": 0.86, "HISS": 1.04, "r²SCAN": 0.84}, {"member": "H₂", "note": "The step is Ge–Ge + H₂ → Ge–H + H–Ge. In r²SCAN another route's end, with the products placed otherwise, lies 0.10 eV under this one's, so the barrier from there is that much higher.", "HSE06": 2.55, "HISS": 2.74, "r²SCAN": 2.47, "r²SCAN+rVV10": 2.46, "RPBE": 2.45}, {"member": "H₂O", "note": "The step is Ge–Ge + H₂O → Ge–OH + H–Ge. In r²SCAN another route's end, with the products placed otherwise, lies 0.12 eV under this one's, so the barrier from there is that much higher.", "HSE06": 2.18, "HISS": 2.3, "r²SCAN": 2.12, "r²SCAN+rVV10": 2.12, "RPBE": 2.2}], "agreement": {"margin": 0.05, "all methods": {"on_each_member's_sign": {"agree": 3, "disagree": 0}, "on_each_pair's_order": {"agree": 3, "disagree": 0}}, "HISS against HSE06": {"on_each_member's_sign": {"agree": 3, "disagree": 0}, "on_each_pair's_order": {"agree": 3, "disagree": 0}, "mean_difference": 0.163, "mean_absolute_difference_as_percent_of_the_mean_size": 8.8, "mean_absolute_difference_in_changes_between_members_as_percent_of_their_mean_size": 4.1}, "r²SCAN against HSE06": {"on_each_member's_sign": {"agree": 3, "disagree": 0}, "on_each_pair's_order": {"agree": 3, "disagree": 0}, "mean_difference": -0.0533, "mean_absolute_difference_as_percent_of_the_mean_size": 2.9, "mean_absolute_difference_in_changes_between_members_as_percent_of_their_mean_size": 3.6}, "r²SCAN+rVV10 against HSE06": {"on_each_member's_sign": {"agree": 2, "disagree": 0}, "on_each_pair's_order": {"agree": 1, "disagree": 0}, "mean_difference": -0.075, "mean_absolute_difference_as_percent_of_the_mean_size": 3.2, "mean_absolute_difference_in_changes_between_members_as_percent_of_their_mean_size": 8.1}, "RPBE against HSE06": {"on_each_member's_sign": {"agree": 2, "disagree": 0}, "on_each_pair's_order": {"agree": 1, "disagree": 0}, "mean_difference": -0.04, "mean_absolute_difference_as_percent_of_the_mean_size": 2.5, "mean_absolute_difference_in_changes_between_members_as_percent_of_their_mean_size": 32.4}}}, {"quantity": "the reverse barrier, in eV", "methods_and_checks": [{"for": ["H that leaves"], "about": "Plane-wave PAW DFT, with waves that fade out about a cutoff of 510 eV and end at 561, the one k-point (¼, ¼, ¼) and 0.01 eV of Gaussian smearing. A learned potential proposed each route, and r²SCAN and HSE06 each relaxed its ends and its elastic band, unless a member's note says otherwise. The other hybrids are single points on HSE06's path, and the other functionals on r²SCAN's. Each member has its own lowest route, so the partner atoms can differ, as well as what the series changes. A route has a start and an end. Each is this route's own local minimum, with the reactants or the products side by side, and their lowest form can lie well under it. Against 10 measured activation energies of H₂'s reaction with dangling bonds and of the H's loss, with zero-point terms, HSE06 was 0.35 eV off on average (16% of their size). That missed our marks, but beat predicting no change between like cases. The others' mean misses were: HISS 0.36 eV (17%), r²SCAN 0.39 eV (18%). At the Si and Ge of a channel, its barriers counted from H₂ in the gas were on average 0.33 eV too low (21%), and its energies to free an H atom 0.48 eV too high (18%). Some of the measured barriers count from H₂ dissolved in the oxide, which could move that first error by 0.1 eV (6%) either way. Those are all in Si, SiGe, SiC or SiO₂, and no other material's, passivant's or step's energy was checked."}, {"for": ["H₂", "H₂O"], "about": "Plane-wave PAW DFT, with waves that fade out about a cutoff of 510 eV and end at 561, the one k-point (¼, ¼, ¼) and 0.01 eV of Gaussian smearing. A learned potential proposed each route, and r²SCAN and HSE06 each relaxed its ends and its elastic band, unless a member's note says otherwise. The other hybrids are single points on HSE06's path, and the other functionals on r²SCAN's. Each member has its own lowest route, so the partner atoms can differ, as well as what the series changes. A route has a start and an end. Each is this route's own local minimum, with the reactants or the products side by side, and their lowest form can lie well under it. A site alone was relaxed once from the clean stack's structure, with no search for lower forms. Against 10 measured activation energies of H₂'s reaction with dangling bonds and of the H's loss, with zero-point terms, HSE06 was 0.35 eV off on average (16% of their size). That missed our marks, but beat predicting no change between like cases. The others' mean misses were: HISS 0.36 eV (17%), r²SCAN 0.39 eV (18%). At the Si and Ge of a channel, its barriers counted from H₂ in the gas were on average 0.33 eV too low (21%), and its energies to free an H atom 0.48 eV too high (18%). Some of the measured barriers count from H₂ dissolved in the oxide, which could move that first error by 0.1 eV (6%) either way. Those are all in Si, SiGe, SiC or SiO₂, and no other material's, passivant's or step's energy was checked."}], "members": [{"member": "H that leaves", "note": "The step is Ge–H–Ge → Ge–Ge + H on a nearby anion, in a cell of charge +1. In r²SCAN another route's end, with the products placed otherwise, lies 0.24 eV under this one's, so the barrier from there is that much higher.", "HSE06": 1.54, "HISS": 1.76, "r²SCAN": 1.41}, {"member": "H₂", "note": "The step is Ge–Ge + H₂ → Ge–H + H–Ge. In r²SCAN another route's end, with the products placed otherwise, lies 0.10 eV under this one's, so the barrier from there is that much higher.", "HSE06": 1.34, "HISS": 1.51, "r²SCAN": 1.28, "r²SCAN+rVV10": 1.27, "RPBE": 1.13}, {"member": "H₂O", "note": "The step is Ge–Ge + H₂O → Ge–OH + H–Ge. In r²SCAN another route's end, with the products placed otherwise, lies 0.12 eV under this one's, so the barrier from there is that much higher.", "HSE06": 0.67, "HISS": 0.82, "r²SCAN": 0.64, "r²SCAN+rVV10": 0.62, "RPBE": 0.55}], "agreement": {"margin": 0.05, "all methods": {"on_each_member's_sign": {"agree": 3, "disagree": 0}, "on_each_pair's_order": {"agree": 3, "disagree": 0}}, "HISS against HSE06": {"on_each_member's_sign": {"agree": 3, "disagree": 0}, "on_each_pair's_order": {"agree": 3, "disagree": 0}, "mean_difference": 0.18, "mean_absolute_difference_as_percent_of_the_mean_size": 15.2, "mean_absolute_difference_in_changes_between_members_as_percent_of_their_mean_size": 8.0}, "r²SCAN against HSE06": {"on_each_member's_sign": {"agree": 3, "disagree": 0}, "on_each_pair's_order": {"agree": 3, "disagree": 0}, "mean_difference": -0.0733, "mean_absolute_difference_as_percent_of_the_mean_size": 6.2, "mean_absolute_difference_in_changes_between_members_as_percent_of_their_mean_size": 11.5}, "r²SCAN+rVV10 against HSE06": {"on_each_member's_sign": {"agree": 2, "disagree": 0}, "on_each_pair's_order": {"agree": 1, "disagree": 0}, "mean_difference": -0.06, "mean_absolute_difference_as_percent_of_the_mean_size": 6.0, "mean_absolute_difference_in_changes_between_members_as_percent_of_their_mean_size": 3.0}, "RPBE against HSE06": {"on_each_member's_sign": {"agree": 2, "disagree": 0}, "on_each_pair's_order": {"agree": 1, "disagree": 0}, "mean_difference": -0.165, "mean_absolute_difference_as_percent_of_the_mean_size": 16.4, "mean_absolute_difference_in_changes_between_members_as_percent_of_their_mean_size": 13.4}}}, {"quantity": "the reaction energy, in eV", "methods_and_checks": [{"for": ["H that leaves"], "about": "Plane-wave PAW DFT, with waves that fade out about a cutoff of 510 eV and end at 561, the one k-point (¼, ¼, ¼) and 0.01 eV of Gaussian smearing. A learned potential proposed each route, and r²SCAN and HSE06 each relaxed its ends and its elastic band, unless a member's note says otherwise. The other hybrids are single points on HSE06's path, and the other functionals on r²SCAN's. Each member has its own lowest route, so the partner atoms can differ, as well as what the series changes. A route has a start and an end. Each is this route's own local minimum, with the reactants or the products side by side, and their lowest form can lie well under it. Against 10 measured activation energies of H₂'s reaction with dangling bonds and of the H's loss, with zero-point terms, HSE06 was 0.35 eV off on average (16% of their size). That missed our marks, but beat predicting no change between like cases. The others' mean misses were: HISS 0.36 eV (17%), r²SCAN 0.39 eV (18%). At the Si and Ge of a channel, its barriers counted from H₂ in the gas were on average 0.33 eV too low (21%), and its energies to free an H atom 0.48 eV too high (18%). Some of the measured barriers count from H₂ dissolved in the oxide, which could move that first error by 0.1 eV (6%) either way. Those are all in Si, SiGe, SiC or SiO₂, and no other material's, passivant's or step's energy was checked."}, {"for": ["H₂", "H₂O"], "about": "Plane-wave PAW DFT, with waves that fade out about a cutoff of 510 eV and end at 561, the one k-point (¼, ¼, ¼) and 0.01 eV of Gaussian smearing. A learned potential proposed each route, and r²SCAN and HSE06 each relaxed its ends and its elastic band, unless a member's note says otherwise. The other hybrids are single points on HSE06's path, and the other functionals on r²SCAN's. Each member has its own lowest route, so the partner atoms can differ, as well as what the series changes. A route has a start and an end. Each is this route's own local minimum, with the reactants or the products side by side, and their lowest form can lie well under it. A site alone was relaxed once from the clean stack's structure, with no search for lower forms. Against 10 measured activation energies of H₂'s reaction with dangling bonds and of the H's loss, with zero-point terms, HSE06 was 0.35 eV off on average (16% of their size). That missed our marks, but beat predicting no change between like cases. The others' mean misses were: HISS 0.36 eV (17%), r²SCAN 0.39 eV (18%). At the Si and Ge of a channel, its barriers counted from H₂ in the gas were on average 0.33 eV too low (21%), and its energies to free an H atom 0.48 eV too high (18%). Some of the measured barriers count from H₂ dissolved in the oxide, which could move that first error by 0.1 eV (6%) either way. Those are all in Si, SiGe, SiC or SiO₂, and no other material's, passivant's or step's energy was checked."}], "members": [{"member": "H that leaves", "note": "The step is Ge–H–Ge → Ge–Ge + H on a nearby anion, in a cell of charge +1. In r²SCAN another route's end, with the products placed otherwise, lies 0.24 eV under this one's, so the barrier from there is that much higher.", "HSE06": -0.69, "HISS": -0.72, "r²SCAN": -0.58}, {"member": "H₂", "note": "The step is Ge–Ge + H₂ → Ge–H + H–Ge. In r²SCAN another route's end, with the products placed otherwise, lies 0.10 eV under this one's, so the barrier from there is that much higher.", "HSE06": 1.21, "HISS": 1.23, "r²SCAN": 1.19, "r²SCAN+rVV10": 1.18, "RPBE": 1.32}, {"member": "H₂O", "note": "The step is Ge–Ge + H₂O → Ge–OH + H–Ge. In r²SCAN another route's end, with the products placed otherwise, lies 0.12 eV under this one's, so the barrier from there is that much higher.", "HSE06": 1.51, "HISS": 1.48, "r²SCAN": 1.48, "r²SCAN+rVV10": 1.49, "RPBE": 1.64}], "agreement": {"margin": 0.05, "all methods": {"on_each_member's_sign": {"agree": 3, "disagree": 0}, "on_each_pair's_order": {"agree": 3, "disagree": 0}}, "HISS against HSE06": {"on_each_member's_sign": {"agree": 3, "disagree": 0}, "on_each_pair's_order": {"agree": 3, "disagree": 0}, "mean_difference": -0.0133, "mean_absolute_difference_as_percent_of_the_mean_size": 2.3, "mean_absolute_difference_in_changes_between_members_as_percent_of_their_mean_size": 2.3}, "r²SCAN against HSE06": {"on_each_member's_sign": {"agree": 3, "disagree": 0}, "on_each_pair's_order": {"agree": 3, "disagree": 0}, "mean_difference": 0.02, "mean_absolute_difference_as_percent_of_the_mean_size": 4.7, "mean_absolute_difference_in_changes_between_members_as_percent_of_their_mean_size": 6.4}, "r²SCAN+rVV10 against HSE06": {"on_each_member's_sign": {"agree": 2, "disagree": 0}, "on_each_pair's_order": {"agree": 1, "disagree": 0}, "mean_difference": -0.025, "mean_absolute_difference_as_percent_of_the_mean_size": 1.8, "mean_absolute_difference_in_changes_between_members_as_percent_of_their_mean_size": 3.3}, "RPBE against HSE06": {"on_each_member's_sign": {"agree": 2, "disagree": 0}, "on_each_pair's_order": {"agree": 1, "disagree": 0}, "mean_difference": 0.12, "mean_absolute_difference_as_percent_of_the_mean_size": 8.8, "mean_absolute_difference_in_changes_between_members_as_percent_of_their_mean_size": 6.7}}}, {"quantity": "the top's height over the separated reactants, with the site neutral, any molecule in the gas and any carrier at the band edge of Ge, in eV", "methods_and_checks": ["Plane-wave PAW DFT, with waves that fade out about a cutoff of 510 eV and end at 561, the one k-point (¼, ¼, ¼) and 0.01 eV of Gaussian smearing. A learned potential proposed each route, and r²SCAN and HSE06 each relaxed its ends and its elastic band, unless a member's note says otherwise. The other hybrids are single points on HSE06's path, and the other functionals on r²SCAN's. Each member has its own lowest route, so the partner atoms can differ, as well as what the series changes. A route has a start and an end. Each is this route's own local minimum, with the reactants or the products side by side, and their lowest form can lie well under it. A site alone was relaxed once from the clean stack's structure, with no search for lower forms. Against 10 measured activation energies of H₂'s reaction with dangling bonds and of the H's loss, with zero-point terms, HSE06 was 0.35 eV off on average (16% of their size). That missed our marks, but beat predicting no change between like cases. The others' mean misses were: HISS 0.36 eV (17%), r²SCAN 0.39 eV (18%). At the Si and Ge of a channel, its barriers counted from H₂ in the gas were on average 0.33 eV too low (21%), and its energies to free an H atom 0.48 eV too high (18%). Some of the measured barriers count from H₂ dissolved in the oxide, which could move that first error by 0.1 eV (6%) either way. Those are all in Si, SiGe, SiC or SiO₂, and no other material's, passivant's or step's energy was checked."], "members": [{"member": "H₂", "note": "The step is Ge–Ge + H₂ → Ge–H + H–Ge. In r²SCAN another route's end, with the products placed otherwise, lies 0.10 eV under this one's, so the barrier from there is that much higher.", "HSE06": 2.64, "HISS": 2.79, "r²SCAN": 2.49, "r²SCAN+rVV10": 2.37, "RPBE": 2.75}, {"member": "H₂O", "note": "The step is Ge–Ge + H₂O → Ge–OH + H–Ge. In r²SCAN another route's end, with the products placed otherwise, lies 0.12 eV under this one's, so the barrier from there is that much higher.", "HSE06": 1.96, "HISS": 2.02, "r²SCAN": 1.64, "r²SCAN+rVV10": 1.42, "RPBE": 2.35}], "agreement": {"margin": 0.05, "all methods": {"on_each_member's_sign": {"agree": 2, "disagree": 0}, "on_each_pair's_order": {"agree": 1, "disagree": 0}}, "HISS against HSE06": {"on_each_member's_sign": {"agree": 2, "disagree": 0}, "on_each_pair's_order": {"agree": 1, "disagree": 0}, "mean_difference": 0.105, "mean_absolute_difference_as_percent_of_the_mean_size": 4.6, "mean_absolute_difference_in_changes_between_members_as_percent_of_their_mean_size": 13.2}, "r²SCAN against HSE06": {"on_each_member's_sign": {"agree": 2, "disagree": 0}, "on_each_pair's_order": {"agree": 1, "disagree": 0}, "mean_difference": -0.235, "mean_absolute_difference_as_percent_of_the_mean_size": 10.2, "mean_absolute_difference_in_changes_between_members_as_percent_of_their_mean_size": 25.0}, "r²SCAN+rVV10 against HSE06": {"on_each_member's_sign": {"agree": 2, "disagree": 0}, "on_each_pair's_order": {"agree": 1, "disagree": 0}, "mean_difference": -0.405, "mean_absolute_difference_as_percent_of_the_mean_size": 17.6, "mean_absolute_difference_in_changes_between_members_as_percent_of_their_mean_size": 39.7}, "RPBE against HSE06": {"on_each_member's_sign": {"agree": 2, "disagree": 0}, "on_each_pair's_order": {"agree": 1, "disagree": 0}, "mean_difference": 0.25, "mean_absolute_difference_as_percent_of_the_mean_size": 10.9, "mean_absolute_difference_in_changes_between_members_as_percent_of_their_mean_size": 41.2}}}]}